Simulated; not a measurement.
{"formula": "HfZr4N", "space_group": "C2/c", "property": "Bader charges", "method": {"name": "r²SCAN, with Bader's analysis of the density", "program": "our DFT code", "known_error": "In our tests on over 100 crystals, our DFT code's and VASP's mean charges of an element differed by 0.01 e in the median, and by about 0.3 e at most, in perchlorates, where our DFT code's match a calculation with all the electrons."}, "notes": ["Sites are numbered by element in the order of the structure's list, and are given only where an element's atoms differ by 0.05 e or more.", "A Bader charge is not an oxidation state: in a salt it's usually smaller, and in an alloy it also counts how the atoms share the space.", "Our own script averages the atoms' charges, and gives any maximum of the density on a bond between two like atoms of a non-metal or metalloid to those atoms.", "Electrons between the atoms, as in an electride, count as an atom's unless the density has a maximum there.", "The values leave out spin–orbit coupling."], "structure": {"cell": {"a": 14.256, "b": 5.655, "c": 6.122, "beta": 104.21}, "sites": [["Hf", "4e", 0, 0.0834, 0.25], ["Zr", "8f", 0.1019, 0.4111, 0.952], ["Zr", "8f", 0.2033, 0.0747, 0.6575], ["N", "4c", 0.25, 0.25, 0]], "relaxed_in": "r²SCAN", "starting_structure": "a calculated one from the Alexandria database"}, "values": {"mean_charges_e": {"Hf": -0.65, "Zr": 0.65, "N": -1.96}, "charges_of_unlike_sites_e": {"Zr1": 0.47, "Zr2": 0.84}, "mean_basin_volumes_Å3": {"Hf": 28.2, "Zr": 19.9, "N": 11.9}}, "ground_state": {"method": "r²SCAN", "program": "our DFT code", "energy_above_hull_meV_per_atom": 34, "magnetic_order": "none"}, "run_times": {"this_property": ["Our DFT code, r²SCAN single point with Bader charges (12 atoms, 405 k-points): 30 s on 16 vCPUs (AMD EPYC)."]}}